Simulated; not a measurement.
{"formula": "KH4F5", "space_group": "I4_1/a", "property": "large polarons", "method": {"name": "r²SCAN, by Fröhlich's model and Feynman's solution of it, from the band masses, the Born charges and the vibrations at Γ", "program": "dft", "known_error": "In our tests on six simple semiconductors and halides, the electrons' coupling lay within 20% of the value that follows from measurements in five (listed by Devreese, arXiv:cond-mat/0004497) and was half of it in CuCl (whose measured phonon we took from memory), and holes, edges of d or f bands and compounds of Pb, Bi or Po weren't tested."}, "notes": ["Masses are in electron masses, at the polar phonons' energy from each band edge, and α is the Fröhlich coupling. The model leaves out short-range forces, which can trap a carrier whatever its α.", "Here k is in the reciprocal vectors of the cell that is given.", "The remaining notes are on the crystal's structure and ground state.", "The gap of a halide in r²SCAN is typically 25 to 35% too narrow, by our tests."], "caution": "The crystal's structure or ground state is in some doubt; see the notes after the results.", "values": {"electron_frohlich_coupling": 5.36, "electron_polaron_binding_meV": 265, "electron_polaron_mass_m_e": 3.0, "hole_frohlich_coupling": 26.2, "hole_polaron_binding_meV": null, "hole_polaron_mass_m_e": null, "mean_longitudinal_polar_phonon_meV": 46}, "structure": {"origin_choice": 2, "cell": {"a": 6.215, "c": 12.791}, "sites": [["K", "4a", 0, 0.25, 0.125], ["H", "16f", 0.1218, 0.0961, 0.6885], ["F", "4b", 0, 0.25, 0.625], ["F", "16f", 0.2045, 0.4927, 0.2714]], "relaxed_in": "r²SCAN", "starting_structure": "a measured one from the Crystallography Open Database"}, "ground_state": {"method": "r²SCAN", "program": "dft", "energy_above_hull_meV_per_atom": 0, "magnetic_order": "none"}, "notes_on_the_results": {"notes": ["ε∞ is 1.67 and ε₀ is 3.78, and 1/ε∞ − 1/ε₀, as a mean over directions, is 0.332. The longitudinal polar modes that screen most lie between 12 and 390 meV. One mean stands for them only roughly.", "Electrons, at Γ: the conductivity mass is 0.64, and α uses ⟨√m⟩² = 0.64. Summed over the polar modes, α is 5.36, and with a mean phonon of 46 meV the length √(ħ/2mω) is 11.4 Å. The polaron is bound by 265 meV, and its mass is 3.0.", "Holes, at the zone-boundary point k = (0, 0, 1): the conductivity mass is 14, and α uses ⟨√m⟩² = 15, over 2 bands. Summed over the polar modes, α is 26.16, and with a mean phonon of 46 meV the length √(ħ/2mω) is 2.3 Å. The polaron is bound by 3460 meV, and its mass is 150000. The bands' mixing, which is left out, would make the polaron heavier. By direction and band, the masses run from about 7.6 to 33 or more, so one mass stands for them only roughly. The polaron's binding and mass count as no value, since so strongly coupled a carrier may well trap itself and hop, which a large polaron's model doesn't describe. At Γ the valence bands are within 0.02 eV of this edge, which a parabola with that conductivity mass wouldn't be, so the holes' values are rough.", "The remaining notes are on the crystal's structure and ground state.", "Its volume ends 8% smaller than in the measured structure from which it began, which is beyond the usual error."]}, "run_times": {"this_property": ["r²SCAN DFPT Γ-point phonons, permittivity and Born charges with their ground state (20 atoms, 36 k-points, further k-points of its own for the field's response): 20 s on 16 vCPUs (AMD EPYC).", "r²SCAN single point with band energies, 2 runs (20 atoms, 36 k-points, bands at 49 k-points): 6 to 8 s each on 16 vCPUs (AMD EPYC).", "Together these used 9.1 vCPU-minutes."]}}